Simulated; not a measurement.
{"formula": "Ti3Fe5As4", "space_group": "Pm", "property": "magnetic ground state among collinear orders", "method": {"name": "r²SCAN", "program": "dft", "known_error": "On metals of V to Ni other than oxides and halides in our tests, it told rightly whether a magnet has a net moment or is an antiferromagnet in 82 of 96, made strong magnets' net moments 14% too large on average, and gave moments to 13 of 22 that have no magnetic order. Its competing phases and elements may have used any of our builds. Put on one zero, their energies agreed within 0.13 meV per atom in nine of ten, but about one magnetic run in fifty ended in another state."}, "notes": ["The moments are spins alone, and a site's is that within a sphere whose radius is about 0.4 of its atom's shortest bond.", "A label such as Ti1 counts that element's sites, in the structure's order.", "r²SCAN puts the magnetic metals Cr, Fe and Co too low in energy beside many of their compounds, so one that has been made can seem unstable, most of all where that element is among its competing phases.", "Plain r²SCAN's moments in the antiferromagnetic metals that we tested were about right where the measured ones are large, but 1 to 2 μB too high where those are about 2 μB or less. Plain r²SCAN also gives moments, small or large, to many metals that have no magnetic order.", "In square sheets of Fe in tetrahedra, r²SCAN gives moments that are too large, and often a gap. Real crystals with such sheets are mostly metals, with smaller moments or, as in FeSe and LiFeAs, no magnetic order."], "caution": "Some of these results are doubtful; see the notes after them.", "values": {"magnetic_order": "antiferromagnetic", "kind_of_order_is_decided_in_this_method": false, "net_moment_μB_per_formula_unit": 0.0, "site_moments_μB": {"Ti1": [0.11, -0.11], "Ti2": [0.03, -0.03], "Ti3": [0.19, -0.19], "Fe1": [2.54, -2.54], "Fe2": [2.69, -2.69], "Fe3": [2.45, -2.45], "Fe4": [2.93, -2.93], "Fe5": [2.51, -2.51]}, "list_of_orders": [{"order": "parallel spins", "energy_meV_per_magnetic_atom": 0}, {"order": "the ground state's order (spins opposed in none of the Fe2–Fe3 pairs at 2.53 Å, all of the Fe4–Fe5 pairs at 2.87 Å, none of the Fe3–Fe4 pairs at 3.28 Å and none of the Fe3–Fe5 pairs at 4.34 Å)", "energy_meV_per_magnetic_atom": 0.2}, {"order": "spins opposed in none of the Fe2–Fe3 pairs at 2.53 Å, none of the Fe4–Fe5 pairs at 2.87 Å, all of the Fe3–Fe4 pairs at 3.28 Å and all of the Fe3–Fe5 pairs at 4.34 Å", "energy_meV_per_magnetic_atom": 3.3}, {"order": "spins opposed in all of the Fe2–Fe3 pairs at 2.53 Å, none of the Fe4–Fe5 pairs at 2.87 Å, none of the Fe3–Fe4 pairs at 3.28 Å and none of the Fe3–Fe5 pairs at 4.34 Å", "energy_meV_per_magnetic_atom": 64}]}, "structure": {"cell": {"a": 6.298, "b": 3.553, "c": 7.536, "beta": 89.87}, "sites": [["Ti", "1a", 0, 0, 0], ["Ti", "1a", 0.4975, 0, 0.1637], ["Ti", "1b", 0.0931, 0.5, 0.6639], ["Fe", "1a", 0.412, 0, 0.7745], ["Fe", "1a", 0.9105, 0, 0.3932], ["Fe", "1b", 0.1722, 0.5, 0.2802], ["Fe", "1b", 0.6167, 0.5, 0.4885], ["Fe", "1b", 0.6738, 0.5, 0.8847], ["As", "1a", 0.3091, 0, 0.4679], ["As", "1a", 0.7943, 0, 0.6972], ["As", "1b", 0.2958, 0.5, 0.9746], ["As", "1b", 0.7963, 0.5, 0.1899]], "relaxed_in": "r²SCAN", "starting_structure": "a guess, made by putting other elements into another crystal's structure, and relaxing or resizing it with learned potentials"}, "ground_state": {"method": "r²SCAN", "program": "dft", "energy_above_hull_meV_per_atom": 58}, "notes_on_the_results": {"notes": ["By their coarse meshes of k-points, the list's energies can be several meV off.", "The magnetic order is undecided, since the lowest states are too close to rank with confidence. One of them has a net moment of 3.0 μB per formula unit, and the values are for another. Spins are parallel out to 2.66 Å, and opposed in all of the Fe4–Fe5 pairs at 3.01 Å and in all of the Fe1–Fe4 pairs at 3.07 Å.", "This is the lowest state found from 43 collinear starts. The list's distances and energies, per Fe, are from rougher runs with fewer k-points, on the structure relaxed from parallel spins. With the two compared states relaxed and with the full k-points, this state lies 10.1 meV per Fe below parallel spins. The list leaves out further states, from +5.6 up.", "This order ends lower than in the list, after a relaxation that shifts atoms by up to 0.10 Å."]}}